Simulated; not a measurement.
{"formula": "Cs2CaTe2", "space_group": "Ibam", "property": "electric field gradients and quadrupole couplings", "method": {"name": "r²SCAN+rVV10", "program": "dft", "known_error": "In our tests on 74 crystals, 83 quadrupole couplings of various elements lay typically 10% from the measured ones, and within 25% four times in five, though small ones can be far off."}, "notes": ["The gradients are for atoms at rest. Vzz is the tensor's principal value of largest size. A coupling is the size of eQVzz/h, for the isotope's tabulated quadrupole moment Q (Stone, IAEA, INDC(NDS)-0833, 2021).", "Spin–orbit coupling is left out, which can move the gradients at and beside Te. In our tests it moved some heavy elements' by next to nothing, and Bi's in Bi₂Se₃ by over half.", "The remaining notes are on the crystal's structure and ground state.", "The gap in r²SCAN+rVV10 is typically 20 to 30% too narrow, by our tests."], "structure": {"cell": {"a": 8.305, "b": 15.386, "c": 7.681}, "sites": [["Cs", "8j", 0.1577, 0.3524, 0], ["Ca", "4a", 0, 0, 0.25], ["Te", "8j", 0.2034, 0.1066, 0]], "relaxed_in": "r²SCAN+rVV10", "starting_structure": "a calculated one from the Alexandria database"}, "values": {"sites": {"Cs": {"Vzz_1e21_V_per_m2": -4.66, "asymmetry": 0.05, "isotope": "133Cs", "quadrupole_coupling_size_MHz": 0.386, "highest_NQR_line_MHz": 0.083}, "Ca": {"Vzz_1e21_V_per_m2": -1.42, "asymmetry": 0.22, "Vzz_axis": "along c", "isotope": "43Ca", "quadrupole_coupling_size_MHz": 1.4, "highest_NQR_line_MHz": 0.298}, "Te": {"Vzz_1e21_V_per_m2": 1.35, "asymmetry": 0.46}}}, "ground_state": {"method": "r²SCAN+rVV10", "program": "dft", "energy_above_hull_meV_per_atom": 46, "magnetic_order": "none"}, "run_times": {"this_property": ["r²SCAN+rVV10 single point with electric field gradients (10 atoms, 75 k-points): 37 s on 4 vCPUs (Intel Xeon)."]}}